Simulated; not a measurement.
{"formula": "Tb2Mg3Ni2", "space_group": "Cmmm", "property": "electric field gradients and quadrupole couplings", "method": {"name": "r²SCAN", "program": "our DFT code", "known_error": "In our tests on 74 crystals, 83 quadrupole couplings of various elements lay typically 10% from the measured ones, and within 25% four times in five, though small ones can be far off."}, "notes": ["The gradients are for atoms at rest. Vzz is the tensor's principal value of largest size. A coupling is the size of eQVzz/h, for the isotope's tabulated quadrupole moment Q (Stone, IAEA, INDC(NDS)-0833, 2021). A site's number counts its element's sites in the structure's order.", "The gradient at Ni is less sure than the known error says. In our repeats of gradients over 0.3 × 10²¹ V/m² that passed our other checks, our DFT code's and VASP's sizes differed by over a quarter at 17 of 48 sites of Ni and 12 of 44 of Ir, against 4% of all others.", "In our tests on five metals of lanthanides with 4f in the core, each relaxed in both codes, our DFT code's and VASP's gradients at atoms other than the lanthanide and Pt differed by up to a quarter, and small ones and their asymmetries by more.", "Any hyperfine field from the 4f moments of Tb is left out.", "The remaining notes are on the crystal's structure and ground state.", "Tb is calculated as trivalent, with its 4f electrons held in the core, so their moment and levels are left out. Its PAW file is pslibrary's, regenerated with an added f projector that was set by agreement with VASP."], "caution": "Some of these results are doubtful; see the notes after them.", "values": {"sites": {"Tb": {"Vzz_1e21_V_per_m2": null}, "Mg1": {"Vzz_1e21_V_per_m2": -0.78, "asymmetry": 0.17, "Vzz_axis": "along b", "isotope": "25Mg", "quadrupole_coupling_size_MHz": 3.77, "highest_NQR_line_MHz": 1.12}, "Mg2": {"Vzz_1e21_V_per_m2": -1.03, "asymmetry": 0.16, "Vzz_axis": "along b (towards a neighbouring Ni)", "isotope": "25Mg", "quadrupole_coupling_size_MHz": 4.95, "highest_NQR_line_MHz": 1.48}, "Ni": {"Vzz_1e21_V_per_m2": 5.89, "asymmetry": 0.66, "isotope": "61Ni", "quadrupole_coupling_size_MHz": 23.1, "highest_NQR_line_MHz": 12.4}}}, "structure": {"cell": {"a": 3.93, "b": 21.262, "c": 3.592}, "sites": [["Tb", "4i", 0, 0.1774, 0], ["Mg", "2a", 0, 0, 0], ["Mg", "4j", 0, 0.4198, 0.5], ["Ni", "4j", 0, 0.2862, 0.5]], "relaxed_in": "r²SCAN", "starting_structure": "a measured one from the Crystallography Open Database"}, "ground_state": {"method": "r²SCAN", "program": "our DFT code", "energy_above_hull_meV_per_atom": 0, "magnetic_order_without_4f_moments": "none"}, "notes_on_the_results": {"notes": ["In 10²¹ V/m², Vzz comes out as +3.23 (asymmetry 0.07) at Tb. That isn't given as a value, since the 4f electrons are frozen as a round shell, which leaves out their own gradient.", "At Ni, a coarser mesh of k-points may change the gradient by up to a quarter, or by 0.04 × 10²¹ V/m² where it is small."]}, "run_times": {"this_property": ["Our DFT code, r²SCAN single point with electric field gradients, 2 runs (7 atoms): 14 s (1,248 k-points) and 22 s (2,880 k-points) on 16 vCPUs (AMD EPYC)."]}}